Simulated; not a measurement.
{"subject": "Diffusion of Zn in place of Al, with one Al vacancy, along the (112)[1-10] symmetric tilt boundary of CuAl2 (θ phase)", "series": ["Vacancies, alone or with a guest, diffusing along the (112)[1-10] symmetric tilt boundary of CuAl2 (θ phase), in which the moving element changes", "Diffusion of Zn in place of Al, with one Al vacancy, along grain boundaries of CuAl2 (θ phase), in which the boundary changes"], "method": "Plane-wave PAW r²SCAN, at a cutoff of 450 eV, with no spin–orbit coupling, zero-point energy, tunnelling or entropy. The periodic cell has 138 sites and one defect, 9.8 Å from its images. Its size is fixed, as are the atoms at its second boundary, 12.1 Å away. The perfect crystal's cell has 96 sites, and meshes that are about as dense. A learned potential proposed the defect's forms and the hops between them, some of several atoms at once, within about 4.5 Å of the boundary. An optimiser of ours then relaxed on r²SCAN's forces the forms that might be lowest, and the forms and saddles of the lowest routes, aiming at 0.03 eV/Å, on 6 k-points and with a Gaussian smearing of 0.25 eV. Those runs had no spin. It passed by those of the host's hops that the potential, corrected by the case's DFT results, put about 0.3 eV or more under their route's top. For some lesser hop it found only a path that stays under the route's top, and no saddle. Hops in which atoms pass from site to site in a ring round the cell, or that take an antisite about half its width from the rest of the defect, were left out. Each relaxed hop was traced from end to end, in steps that move no atom by more than about 1 Å, so a short one may have no points but its ends and its top. No frequencies were calculated. Each energy is a single point on 31 k-points, with a search for lower electronic states, extrapolated from a smearing of 0.15 eV. There the program solves a few k-points and interpolates to the rest, and the search's trials take a coarser mesh. The other methods are such single points on r²SCAN's deciding structures, on 31 k-points, scaled to their own volume of CuAl2: PBEsol (360 eV, lengths × 1.0011) and RPBE (360 eV, lengths × 1.0199). Lengths, charges and moments are r²SCAN's. A route is a chain of hops that carries Zn on without end, at least partly along the named direction, and its migration barrier is its highest point over that defect's lowest form. A guest and its vacancy or extra atom travel together, within about half the cell's width, so routes on which they part are left out. Of the host's atoms only Al was sent from site to site, so forms and routes with antisites weren't sought, though any that turned up count. They could raise or lower the barrier. Each migration barrier counts from the lowest state in its own cell, so where the boundary binds the mover it can have a higher one than the crystal and still carry more.", "known_errors": "In random cases without a gap, a second search, twice as hard and on another potential, changed the easiest direction's value by 0.03 eV on average (2% of the mean value), and by over 0.1 eV in 4 of 32, and the other direction's by 0.02 eV on average (1% of the mean value), and by over 0.1 eV in 3 of 32. In tests, mostly of metals' grain boundaries, a new search in a cell of about twice the area changed the easiest direction's value by 0.15 eV on average (8% of the mean value), and by over 0.1 eV in 7 of 12, and the other direction's by 0.13 eV on average (6% of the mean value), and by over 0.1 eV in 3 of 11. One ordered boundary or interface at 0 K isn't a real one, which is more disordered and has many routes. ", "lab_check": "Too few measurements could be compared to pass or fail our migration barriers in conducting compounds. The mean error of r²SCAN was 1.56 eV for 3 loosely measured activation energies of guests in films of TiN (205% of their size, with all of ours too high). Such measurements disagree widely, and a film may have open gaps between its grains.", "clean_boundary": {"method": "r²SCAN", "crystal": "θ phase", "disorientation_deg": 59.03, "energy_J_m2": 0.232, "excess_volume_A": 0.06, "roomiest_hole_radius_A": 2.33, "roomiest_hole_radius_in_the_bulk_A": 1.85, "repeat_in_coincidence_cells": 2, "found_by": "A search of 14,672 trials on interatomic potentials, ranked by the learned PET-MAD, varied the grains' slide, the boundary's number of atoms and its repeat, at the crystal's composition. r²SCAN relaxed the lowest candidates, and this is the lowest of those that ended soundly, or the simplest that ties with it."}, "doubts": ["At the boundary a lone Al vacancy's lowest form has antisites in r²SCAN. Those weren't sought systematically beside the guest, so the pair may be only metastable, and its values don't compare with that vacancy's.", "Some of these results are doubtful; see the notes after them."], "in_the_perfect_crystal": [{"defect": "Zn in place of Al, with one Al vacancy", "searched": {"PET-MAD": {"starts": 122, "forms": 22, "paths": 75}, "r²SCAN": {"forms": 5, "paths": 6, "further_tops_looked_at": 3}}, "forms": [{"form": "A", "Zn": {"neighbours_A": {"Cu": [2.53, 2.54, 2.54, 2.54], "Al": [2.84, 2.84, 3.1, 3.1, 3.11, 3.11, 3.14, 3.14, 3.22, 3.22]}, "next_atom_beyond_those_A": 4.23, "Voronoi_volume_A3": 17.9, "from_the_nearest_Al_site_A": 0.05, "Bader_charge_e": 0.15}, "emptiest_Al_site_before_it_was_emptied": {"neighbours_A": {"Cu": [2.56, 2.56, 2.56, 2.56], "Al": [2.7, 2.85, 2.85, 3.07, 3.07, 3.07, 3.07, 3.19, 3.19, 3.19, 3.19]}, "next_atom_beyond_those_A": 4.24, "Voronoi_volume_A3": 15.6}, "nearest_atom_to_that_site_now_A": 2.59, "Zn_to_that_A": 2.75, "over_the_lowest_form_eV": {"r²SCAN": 0.0}}, {"form": "B", "Zn": {"neighbours_A": {"Cu": [2.57, 2.57, 2.57, 2.57], "Al": [2.77, 2.83, 2.83, 3.05, 3.05, 3.09, 3.1, 3.18, 3.18, 3.21, 3.22]}, "next_atom_beyond_those_A": 4.22, "Voronoi_volume_A3": 15.8, "from_the_nearest_Al_site_A": 0.01, "Bader_charge_e": -0.03}, "emptiest_Al_site_before_it_was_emptied": {"neighbours_A": {"Cu": [2.56, 2.56, 2.56, 2.56], "Al": [2.7, 2.85, 2.85, 3.07, 3.07, 3.07, 3.07, 3.19, 3.19, 3.19, 3.19]}, "next_atom_beyond_those_A": 4.24, "Voronoi_volume_A3": 15.6}, "nearest_atom_to_that_site_now_A": 2.59, "Zn_to_that_A": 4.88, "over_the_lowest_form_eV": {"r²SCAN": 0.13}}, {"form": "C", "Zn": {"neighbours_A": {"Cu": [2.57, 2.57, 2.58, 2.58], "Al": [2.69, 2.85, 2.85, 3.05, 3.05, 3.05, 3.05, 3.17, 3.17, 3.22, 3.23]}, "next_atom_beyond_those_A": 4.21, "Voronoi_volume_A3": 15.6, "from_the_nearest_Al_site_A": 0.05, "Bader_charge_e": -0.06}, "emptiest_Al_site_before_it_was_emptied": {"neighbours_A": {"Cu": [2.56, 2.56, 2.56, 2.56], "Al": [2.7, 2.85, 2.85, 3.07, 3.07, 3.07, 3.07, 3.19, 3.19, 3.19, 3.19]}, "next_atom_beyond_those_A": 4.24, "Voronoi_volume_A3": 15.6}, "nearest_atom_to_that_site_now_A": 2.59, "Zn_to_that_A": 5.48, "over_the_lowest_form_eV": {"r²SCAN": 0.14}}], "main_hops": [{"hop": 1, "between_forms": ["A", "A"], "atoms_that_move_A": [["Zn", 2.81]], "Zn_at_the_top": {"neighbours_A": {"Al": [2.78, 2.78, 2.78, 2.78, 2.92, 2.92], "Cu": [3.22, 3.22, 3.22, 3.22, 3.22, 3.23, 3.23, 3.23]}, "next_atom_beyond_those_A": 3.72, "Voronoi_volume_A3": 19.8, "Bader_charge_e": 0.04}, "top_over_its_two_ends_eV": {"r²SCAN": [0.43, 0.43]}, "top_over_the_lowest_form_eV": {"r²SCAN": 0.43}}, {"hop": 2, "between_forms": ["C", "one that isn't listed"], "atoms_that_move_A": [["Al", 2.63]], "Al_at_the_top": {"neighbours_A": {"Al": [2.8, 2.8, 2.81, 2.81, 2.93, 2.94], "Cu": [3.19, 3.19, 3.2, 3.2, 3.21, 3.21, 3.21, 3.21]}, "next_atom_beyond_those_A": 3.72, "Voronoi_volume_A3": 19.8, "Bader_charge_e": 0.47}, "top_over_the_lowest_form_eV": {"r²SCAN": 0.64}}, {"hop": 3, "between_forms": ["one that isn't listed", "one that isn't listed"], "atoms_that_move_A": [["Al", 2.63]], "Al_at_the_top": {"neighbours_A": {"Cu": [2.33, 2.33]}, "next_atom_beyond_those_A": 2.77, "Voronoi_volume_A3": 19.0, "Bader_charge_e": 1.24}, "top_over_the_lowest_form_eV": {"r²SCAN": 0.65}}, {"hop": 4, "between_forms": ["C", "B"], "atoms_that_move_A": [["Al", 2.63]], "Al_at_the_top": {"neighbours_A": {"Cu": [2.33, 2.33]}, "next_atom_beyond_those_A": 2.78, "Voronoi_volume_A3": 19.0, "Bader_charge_e": 1.25}, "top_over_its_two_ends_eV": {"r²SCAN": [0.55, 0.56]}, "top_over_the_lowest_form_eV": {"r²SCAN": 0.69}}], "lowest_route_in_any_direction": {"hops_in_a_repeat": 10, "repeat_A": 4.87, "highest_hop": 4, "migration_barrier_eV": {"r²SCAN": 0.69, "PBEsol": 0.62, "RPBE": 0.66}}}], "at_the_boundary": [{"defect": "Zn in place of Al, with one Al vacancy", "searched": {"PET-MAD": {"starts": 732, "forms": 433, "paths": 462}, "r²SCAN": {"forms": 49, "paths": 23, "further_tops_looked_at": 17}}, "forms": [{"form": "A", "Zn": {"height_A": 0.23, "neighbours_A": {"Cu": [2.46, 2.48, 2.65, 2.74, 2.91], "Al": [2.53, 2.54, 2.64, 2.86, 2.99]}, "next_atom_beyond_those_A": 3.14, "Voronoi_volume_A3": 15.0, "from_the_nearest_Al_site_A": 0.08}, "antisites": ["Cu on Al, 2.5 Å from the empty site"], "element_of_the_empty_site": "Cu", "emptiest_Al_site_before_it_was_emptied": {"height_A": 0.22, "neighbours_A": {"Cu": [2.43, 2.46, 2.49], "Al": [2.66, 2.68, 2.82, 2.92, 2.94, 2.96, 2.99, 3.01, 3.06]}, "next_atom_beyond_those_A": 3.76, "Voronoi_volume_A3": 14.9}, "nearest_atom_to_that_site_now_A": 0.18, "Zn_to_that_A": 3.0, "host_atoms_well_off_their_sites": 1, "over_the_lowest_form_eV": {"r²SCAN": 0.0}}, {"form": "B", "Zn": {"height_A": 0.05, "neighbours_A": {"Al": [2.48, 2.67, 2.74, 2.8, 2.86], "Cu": [2.48, 2.52, 2.66, 2.81]}, "next_atom_beyond_those_A": 3.11, "Voronoi_volume_A3": 15.0, "from_the_nearest_Al_site_A": 0.61}, "antisites": ["Cu on Al, 5.2 Å from the empty site"], "atoms_between_sites": ["Al", "Al", "Al", "Al", "Al", "Cu"], "element_of_the_empty_site": "Al", "emptiest_Al_site_before_it_was_emptied": {"height_A": 0.22, "neighbours_A": {"Cu": [2.43, 2.46, 2.49], "Al": [2.66, 2.68, 2.82, 2.92, 2.94, 2.96, 2.99, 3.01, 3.06]}, "next_atom_beyond_those_A": 3.76, "Voronoi_volume_A3": 14.9}, "nearest_atom_to_that_site_now_A": 0.26, "Zn_to_that_A": 2.57, "host_atoms_well_off_their_sites": 6, "over_the_lowest_form_eV": {"r²SCAN": 0.02}}, {"form": "C", "Zn": {"height_A": 2.26, "neighbours_A": {"Cu": [2.43, 2.44, 2.56, 2.6], "Al": [2.62, 2.67, 2.8, 2.88, 2.91, 3.02]}, "next_atom_beyond_those_A": 3.08, "Voronoi_volume_A3": 14.9, "from_the_nearest_Al_site_A": 0.17}, "emptiest_Al_site_before_it_was_emptied": {"height_A": 1.32, "neighbours_A": {"Cu": [2.51, 2.52, 2.56, 3.12], "Al": [2.72, 2.83, 2.91, 2.96, 3.01, 3.09, 3.09, 3.13]}, "next_atom_beyond_those_A": 3.21, "Voronoi_volume_A3": 16.2}, "nearest_atom_to_that_site_now_A": 0.73, "Zn_to_that_A": 3.3, "host_atoms_well_off_their_sites": 2, "over_the_lowest_form_eV": {"r²SCAN": 0.27}}, {"form": "D", "Zn": {"height_A": 1.06, "neighbours_A": {"Cu": [2.5, 2.54, 2.58, 2.81], "Al": [2.66, 2.87, 2.95, 2.99, 3.12]}, "next_atom_beyond_those_A": 3.25, "Voronoi_volume_A3": 16.7, "from_the_nearest_Al_site_A": 0.27}, "emptiest_Al_site_before_it_was_emptied": {"height_A": 0.22, "neighbours_A": {"Cu": [2.43, 2.46, 2.49], "Al": [2.66, 2.68, 2.82, 2.92, 2.94, 2.96, 2.99, 3.01, 3.06]}, "next_atom_beyond_those_A": 3.76, "Voronoi_volume_A3": 14.9}, "nearest_atom_to_that_site_now_A": 1.6, "Zn_to_that_A": 2.8, "host_atoms_well_off_their_sites": 1, "over_the_lowest_form_eV": {"r²SCAN": 0.43}}, {"form": "E", "Zn": {"height_A": 1.03, "neighbours_A": {"Cu": [2.52, 2.58, 2.89], "Al": [2.63, 2.75, 2.78, 2.85, 2.86, 2.99, 3.01, 3.05]}, "next_atom_beyond_those_A": 3.33, "Voronoi_volume_A3": 16.0, "from_the_nearest_Al_site_A": 0.07}, "emptiest_Al_site_before_it_was_emptied": {"height_A": 0.24, "neighbours_A": {"Cu": [2.45, 2.46, 2.65, 2.66, 2.87], "Al": [2.61, 2.61, 2.72, 2.9, 3.06, 3.06]}, "next_atom_beyond_those_A": 3.51, "Voronoi_volume_A3": 15.3}, "nearest_atom_to_that_site_now_A": 1.63, "Zn_to_that_A": 3.7, "host_atoms_well_off_their_sites": 1, "over_the_lowest_form_eV": {"r²SCAN": 0.55}}, {"form": "F", "Zn": {"height_A": 1.49, "neighbours_A": {"Cu": [2.5, 2.54, 2.56], "Al": [2.68, 2.76, 2.86, 2.92, 2.94, 2.94, 2.97]}, "next_atom_beyond_those_A": 3.2, "Voronoi_volume_A3": 16.4, "from_the_nearest_Al_site_A": 0.18}, "emptiest_Al_site_before_it_was_emptied": {"height_A": 0.87, "neighbours_A": {"Cu": [2.53, 2.63, 2.69, 2.94, 3.1], "Al": [2.74, 2.81, 2.82, 2.86, 2.99, 3.01, 3.14, 3.18]}, "next_atom_beyond_those_A": 3.28, "Voronoi_volume_A3": 16.0}, "nearest_atom_to_that_site_now_A": 2.53, "Zn_to_that_A": 3.1, "over_the_lowest_form_eV": {"r²SCAN": 0.56}}, {"form": "G", "Zn": {"height_A": 1.46, "neighbours_A": {"Cu": [2.51, 2.54, 2.59], "Al": [2.64, 2.73, 2.85, 2.87, 2.95, 2.98, 2.99]}, "next_atom_beyond_those_A": 3.2, "Voronoi_volume_A3": 16.0, "from_the_nearest_Al_site_A": 0.15}, "emptiest_Al_site_before_it_was_emptied": {"height_A": 2.22, "neighbours_A": {"Cu": [2.41, 2.44, 2.52, 2.61], "Al": [2.7, 2.75, 2.83, 2.9, 2.91, 2.92]}, "next_atom_beyond_those_A": 3.13, "Voronoi_volume_A3": 14.6}, "nearest_atom_to_that_site_now_A": 2.27, "Zn_to_that_A": 3.03, "over_the_lowest_form_eV": {"r²SCAN": 0.71}}, {"form": "H", "Zn": {"height_A": 2.03, "neighbours_A": {"Cu": [2.49, 2.49, 2.54], "Al": [2.61, 2.63, 2.71, 2.93, 2.96]}, "next_atom_beyond_those_A": 3.17, "Voronoi_volume_A3": 16.7, "from_the_nearest_Al_site_A": 0.18}, "emptiest_Al_site_before_it_was_emptied": {"height_A": 1.04, "neighbours_A": {"Cu": [2.47, 2.62, 2.85], "Al": [2.66, 2.86, 2.87, 2.99, 3.03, 3.05, 3.15]}, "next_atom_beyond_those_A": 3.31, "Voronoi_volume_A3": 17.6}, "nearest_atom_to_that_site_now_A": 2.51, "Zn_to_that_A": 3.14, "over_the_lowest_form_eV": {"r²SCAN": 0.9}}], "main_hops": [{"hop": 1, "between_forms": ["H", "E"], "atoms_that_move_A": [["Zn", 3.2], ["Al", 1.58]], "Zn_at_the_top": {"height_A": 1.34, "neighbours_A": {"Cu": [2.35], "Al": [2.58, 2.59, 2.6, 2.76]}, "next_atom_beyond_those_A": 3.1, "Voronoi_volume_A3": 19.1}, "top_over_its_two_ends_eV": {"r²SCAN": [0.12, 0.47]}, "top_over_the_lowest_form_eV": {"r²SCAN": 1.01}}, {"hop": 2, "between_forms": ["H", "one that isn't listed"], "atoms_that_move_A": [["Al", 2.55], ["Cu", 0.98]], "Al_at_the_top": {"height_A": 0.51, "neighbours_A": {"Cu": [2.53, 2.95, 3.16], "Al": [2.66, 2.73, 2.75, 2.91, 3.02], "Zn": [2.76]}, "next_atom_beyond_those_A": 3.36, "Voronoi_volume_A3": 19.1}, "top_over_the_lowest_form_eV": {"r²SCAN": 1.13}}, {"hop": 3, "between_forms": ["one that isn't listed", "one that isn't listed"], "atoms_that_move_A": [["Al", 2.61]], "Al_at_the_top": {"height_A": 0.23, "neighbours_A": {"Cu": [2.41, 2.44, 3.0], "Al": [2.55, 2.84, 2.94], "Zn": [2.63]}, "next_atom_beyond_those_A": 3.13, "Voronoi_volume_A3": 19.7}, "top_over_the_lowest_form_eV": {"r²SCAN": 1.14}}, {"hop": 4, "between_forms": ["D", "F"], "atoms_that_move_A": [["Al", 3.1], ["Cu", 0.98]], "Al_at_the_top": {"height_A": 0.05, "neighbours_A": {"Cu": [2.29, 2.3, 2.48], "Zn": [2.67], "Al": [2.73]}, "next_atom_beyond_those_A": 3.08, "Voronoi_volume_A3": 18.7}, "top_over_its_two_ends_eV": {"r²SCAN": [0.76, 0.64]}, "top_over_the_lowest_form_eV": {"r²SCAN": 1.19}}, {"hop": 5, "between_forms": ["one that isn't listed", "E"], "atoms_that_move_A": [["Zn", 3.65], ["Al", 1.22]], "Zn_at_the_top": {"height_A": 0.48, "neighbours_A": {"Al": [2.48, 2.49, 2.56, 2.79, 2.86], "Cu": [2.73, 2.94]}, "next_atom_beyond_those_A": 3.15, "Voronoi_volume_A3": 18.4}, "top_over_the_lowest_form_eV": {"r²SCAN": 1.23}}, {"hop": 6, "between_forms": ["G", "C"], "atoms_that_move_A": [["Zn", 3.2], ["Cu", 2.07], ["Al", 0.97]], "Zn_at_the_top": {"height_A": 1.87, "neighbours_A": {"Cu": [2.37, 2.48], "Al": [2.48, 2.48, 2.58]}, "next_atom_beyond_those_A": 2.92, "Voronoi_volume_A3": 16.2}, "top_over_its_two_ends_eV": {"r²SCAN": [0.57, 1.01]}, "top_over_the_lowest_form_eV": {"r²SCAN": 1.28}}], "lowest_route_along_[1-10]": {"hops_in_a_repeat": 24, "repeat_A": {"[1-10]": 8.49, "[11-1]": 4.88}, "highest_hop": 6, "migration_barrier_eV": {"r²SCAN": 1.28, "PBEsol": 1.28, "RPBE": 1.05}}, "lowest_route_along_[11-1]": {"hops_in_a_repeat": 19, "repeat_A": {"[1-10]": 0.0, "[11-1]": 9.75}, "highest_hop": 4, "migration_barrier_eV": {"r²SCAN": 1.19, "PBEsol": 1.17, "RPBE": 1.05}}}], "result": {"in the perfect crystal": {"migration_barrier_eV": {"r²SCAN": 0.69, "PBEsol": 0.62, "RPBE": 0.66}}, "along [1-10]": {"migration_barrier_eV": {"r²SCAN": 1.28, "PBEsol": 1.28, "RPBE": 1.05}}, "along [11-1]": {"migration_barrier_eV": {"r²SCAN": 1.19, "PBEsol": 1.17, "RPBE": 1.05}}, "segregation_energy_eV_negative_if_bound": {"r²SCAN": -1.18, "PBEsol": -1.31, "RPBE": -1.05}, "easiest_top_over_the_lowest_state_in_the_perfect_crystal_eV": {"r²SCAN": 0.01, "PBEsol": -0.14, "RPBE": 0.0}, "easiest_direction_less_the_perfect_crystal_eV": {"r²SCAN": 0.5, "PBEsol": 0.56, "RPBE": 0.39}, "agreement": "The methods agree on the sign. In r²SCAN, PBEsol and RPBE the migration barrier is higher along the boundary. They span 0.17 eV, or 30% of the largest.", "with_the_segregation_energy_counted": {"about": "That difference plus the segregation energy is the change in the activation energy of the flux that this defect carries, while it's dilute and in equilibrium with the perfect crystal. A strongly bound one soon fills its sites, and then gains less. Another defect may carry more.", "easiest_direction_less_the_perfect_crystal_eV": {"r²SCAN": -0.67, "PBEsol": -0.75, "RPBE": -0.66}, "agreement": "The methods agree on the sign. In r²SCAN, PBEsol and RPBE that flux has a lower activation energy along the boundary. They span 0.09 eV, or 12% of the largest."}, "log10_rates": {"about": "The common logarithm of (kT/h) exp(−E/kT), per second, with that migration barrier as E. The prefactor is assumed, and entropies and correlation are left out, so it may be off by a few powers of ten. It's for a defect that is already there.", "at_100_C": {"easiest direction": {"r²SCAN": -3.2, "PBEsol": -2.9, "RPBE": -1.3, "spread": 1.9}, "perfect crystal": {"r²SCAN": 3.6, "PBEsol": 4.5, "RPBE": 4.0, "spread": 0.9}}, "at_400_C": {"easiest direction": {"r²SCAN": 4.2, "PBEsol": 4.4, "RPBE": 5.3, "spread": 1.1}, "perfect crystal": {"r²SCAN": 8.0, "PBEsol": 8.5, "RPBE": 8.2, "spread": 0.5}}}}, "structures": {"of": "Zn in place of Al, with one Al vacancy, at the boundary, relaxed in r²SCAN", "cell_A": [[8.4873, 4.8752, 0.0], [0.0, 9.7504, 0.0], [0.0, 0.0, 24.1337]], "boundary_at_z_A": 12.07, "symbols": "Cu Cu Cu Cu Cu Cu Cu Cu Cu Cu Cu Al Al Al Al Al Al Al Al Al Al Al Al Al Al Al Cu Cu Cu Cu Cu Cu Cu Cu Cu Cu Cu Cu Cu Cu Cu Cu Cu Cu Cu Cu Cu Cu Cu Cu Cu Cu Cu Cu Cu Cu Cu Cu Cu Cu Cu Al Al Al Al Al Al Al Al Al Al Al Al Al Al Al Al Al Al Al Al Al Al Al Al Al Al Al Al Al Al Al Al Al Al Al Al Al Al Al Al Al Al Al Al Al Al Al Al Al Al Al Al Al Al Al Al Al Al Al Al Al Al Al Al Al Al Al Al Al Al Al Al Al Al Al Zn", "lowest_form_A": [[2.21, 10.49, 0.03], [5.4, 8.66, 0.21], [7.33, 7.24, 1.54], [7.44, 12.09, 1.56], [3.24, 7.19, 1.64], [3.24, 2.31, 1.65], [5.28, 12.27, 22.18], [5.28, 7.36, 22.19], [1.08, 7.25, 22.24], [1.07, 2.35, 22.29], [2.49, 5.52, 24.07], [5.26, 6.21, 0.24], [5.37, 11.35, 0.3], [1.02, 3.48, 0.87], [1.04, 8.43, 1.06], [6.68, 4.68, 1.79], [3.84, 9.62, 1.83], [6.82, 9.65, 1.85], [3.94, 4.65, 1.85], [4.6, 9.84, 22.17], [7.44, 8.48, 22.81], [7.35, 13.24, 23.09], [3.24, 3.05, 23.46], [3.14, 7.98, 23.46], [8.26, 5.86, 23.91], [8.46, 10.73, 23.94], [7.44, 6.04, 3.76], [7.48, 10.94, 3.81], [3.22, 6.02, 3.82], [3.22, 10.9, 3.84], [7.47, 4.86, 5.88], [7.46, 9.74, 5.89], [3.21, 9.72, 5.93], [3.21, 4.83, 5.92], [7.46, 13.44, 8.01], [7.48, 8.53, 7.96], [3.2, 8.53, 8.02], [3.22, 3.65, 8.01], [3.2, 2.42, 10.13], [3.18, 7.29, 10.11], [7.42, 7.39, 10.18], [7.46, 12.22, 10.2], [5.99, 9.2, 12.06], [8.58, 4.01, 11.86], [3.2, 6.01, 12.34], [1.12, 7.36, 13.55], [1.05, 2.56, 13.62], [5.29, 7.41, 13.68], [5.27, 12.28, 13.71], [1.03, 8.57, 15.77], [1.01, 3.7, 15.84], [5.25, 8.59, 15.86], [5.28, 3.73, 15.85], [1.02, 9.77, 17.89], [1.02, 4.9, 17.91], [5.27, 4.92, 17.95], [5.26, 9.8, 17.96], [1.01, 1.22, 20.0], [1.01, 6.1, 20.0], [5.27, 6.14, 20.04], [5.26, 11.0, 20.06], [1.12, 5.89, 2.4], [1.08, 1.12, 2.42], [5.34, 12.13, 3.09], [5.32, 7.3, 3.1], [8.24, 13.34, 3.79], [8.24, 8.43, 3.8], [2.42, 3.54, 3.84], [2.43, 8.42, 3.84], [5.34, 4.74, 4.49], [5.34, 9.62, 4.49], [1.08, 1.24, 5.24], [1.11, 6.12, 5.25], [6.71, 7.29, 5.89], [6.7, 12.18, 5.9], [3.98, 7.28, 5.92], [3.98, 2.4, 5.92], [1.08, 8.48, 6.6], [1.09, 3.58, 6.56], [5.35, 4.93, 7.32], [5.33, 9.82, 7.33], [8.27, 11.04, 7.97], [8.19, 6.12, 8.03], [2.41, 10.98, 8.03], [2.46, 6.09, 8.01], [5.34, 7.28, 8.6], [5.36, 12.18, 8.65], [1.07, 8.68, 9.46], [1.09, 3.78, 9.37], [6.71, 9.88, 9.85], [6.82, 4.89, 10.18], [3.91, 9.74, 10.09], [3.96, 4.84, 10.1], [1.09, 6.24, 10.96], [1.12, 1.34, 11.0], [5.29, 11.73, 11.36], [5.31, 6.83, 11.32], [0.01, 3.91, 11.86], [3.13, 3.31, 12.38], [7.45, 11.2, 12.84], [7.48, 6.16, 12.92], [1.64, 9.9, 13.71], [4.86, 4.96, 13.75], [1.65, 4.99, 13.87], [4.44, 9.95, 13.92], [7.35, 8.74, 14.42], [7.44, 13.54, 14.34], [3.14, 2.47, 15.13], [3.16, 7.32, 15.05], [0.26, 1.29, 15.8], [0.23, 6.2, 15.82], [6.04, 11.06, 15.87], [6.07, 6.21, 15.88], [3.13, 9.86, 16.5], [3.15, 5.02, 16.5], [7.4, 13.4, 17.22], [7.37, 8.53, 17.27], [1.78, 7.34, 17.9], [1.79, 2.46, 17.91], [4.5, 7.36, 17.95], [4.5, 12.24, 17.94], [7.39, 6.17, 18.57], [7.38, 11.05, 18.57], [3.13, 9.72, 19.34], [3.14, 4.84, 19.34], [0.21, 3.6, 19.98], [0.22, 8.49, 19.98], [6.04, 3.67, 20.04], [6.03, 8.56, 20.06], [3.14, 7.38, 20.67], [3.13, 2.5, 20.68], [7.39, 5.95, 21.37], [7.4, 10.93, 21.39], [1.73, 4.75, 21.9], [1.75, 9.65, 21.92], [4.55, 4.92, 22.07], [3.18, 8.47, 12.29]], "top_of_the_easiest_route_A": [[2.21, 10.49, 0.03], [5.4, 8.66, 0.21], [7.33, 7.24, 1.54], [7.44, 12.09, 1.56], [3.24, 7.19, 1.64], [3.24, 2.31, 1.65], [5.28, 12.27, 22.18], [5.28, 7.36, 22.19], [1.08, 7.25, 22.24], [1.07, 2.35, 22.29], [2.49, 5.52, 24.07], [5.26, 6.21, 0.24], [5.37, 11.35, 0.3], [1.02, 3.48, 0.87], [1.04, 8.43, 1.06], [6.68, 4.68, 1.79], [3.84, 9.62, 1.83], [6.82, 9.65, 1.85], [3.94, 4.65, 1.85], [4.6, 9.84, 22.17], [7.44, 8.48, 22.81], [7.35, 13.24, 23.09], [3.24, 3.05, 23.46], [3.14, 7.98, 23.46], [8.26, 5.86, 23.91], [8.46, 10.73, 23.94], [7.45, 6.04, 3.74], [7.49, 10.92, 3.8], [3.22, 6.0, 3.82], [3.22, 10.89, 3.83], [7.47, 4.84, 5.83], [7.46, 9.7, 5.86], [3.23, 9.68, 5.91], [3.22, 4.79, 5.9], [7.47, 13.43, 7.92], [7.47, 8.47, 7.94], [3.21, 8.47, 8.01], [3.22, 3.59, 7.98], [3.25, 2.32, 10.12], [3.22, 7.26, 10.12], [7.4, 7.37, 10.23], [7.36, 12.24, 10.0], [5.97, 8.99, 11.92], [6.33, 4.13, 12.16], [2.82, 5.85, 12.11], [1.3, 7.39, 13.83], [1.03, 2.5, 13.59], [5.29, 7.46, 13.75], [5.2, 12.36, 13.73], [1.06, 8.62, 15.87], [0.98, 3.66, 15.87], [5.3, 8.67, 15.89], [5.28, 3.75, 15.88], [1.02, 9.79, 17.94], [1.02, 4.91, 17.94], [5.26, 4.94, 17.96], [5.27, 9.84, 17.98], [1.01, 1.24, 20.02], [1.01, 6.11, 20.02], [5.26, 6.15, 20.05], [5.27, 11.02, 20.07], [1.13, 5.88, 2.39], [1.08, 1.11, 2.4], [5.34, 12.12, 3.08], [5.32, 7.29, 3.09], [8.26, 13.32, 3.77], [8.25, 8.42, 3.78], [2.42, 3.53, 3.82], [2.44, 8.4, 3.84], [5.34, 4.73, 4.46], [5.35, 9.6, 4.46], [1.09, 1.21, 5.22], [1.11, 6.1, 5.23], [6.7, 7.26, 5.86], [6.69, 12.16, 5.85], [3.99, 7.24, 5.91], [3.98, 2.36, 5.9], [1.1, 8.46, 6.57], [1.09, 3.55, 6.53], [5.34, 4.91, 7.28], [5.34, 9.73, 7.3], [8.26, 11.01, 7.85], [8.26, 6.12, 7.93], [2.46, 10.92, 8.0], [2.47, 6.06, 7.96], [5.35, 7.22, 8.67], [5.32, 12.09, 8.59], [1.08, 8.72, 9.49], [1.1, 3.51, 9.32], [6.74, 9.84, 9.8], [6.84, 4.95, 9.94], [3.9, 9.68, 10.09], [3.87, 4.75, 10.06], [1.12, 1.32, 11.12], [5.38, 11.54, 11.46], [5.29, 6.53, 11.46], [0.06, 4.07, 11.85], [3.21, 8.28, 12.37], [3.1, 3.25, 12.34], [8.28, 12.34, 12.11], [7.42, 6.18, 13.16], [1.81, 9.92, 13.84], [4.55, 5.06, 13.85], [1.68, 4.96, 13.99], [4.62, 9.98, 13.84], [7.38, 8.8, 14.39], [7.44, 13.46, 14.46], [3.12, 2.51, 15.11], [3.25, 7.36, 15.29], [0.24, 1.29, 15.83], [0.24, 6.2, 15.89], [6.06, 11.12, 15.88], [6.04, 6.23, 15.88], [3.16, 9.93, 16.54], [3.14, 4.98, 16.55], [7.4, 13.43, 17.29], [7.38, 8.54, 17.28], [1.79, 7.35, 17.96], [1.8, 2.47, 17.94], [4.51, 7.39, 17.96], [4.5, 12.26, 17.96], [7.39, 6.2, 18.59], [7.4, 11.07, 18.58], [3.14, 9.74, 19.36], [3.14, 4.84, 19.37], [0.2, 3.62, 19.99], [0.22, 8.5, 20.01], [6.04, 3.69, 20.05], [6.04, 8.57, 20.07], [3.14, 7.39, 20.68], [3.13, 2.5, 20.7], [7.38, 5.95, 21.38], [7.4, 10.92, 21.4], [1.72, 4.75, 21.91], [1.76, 9.66, 21.93], [4.55, 4.93, 22.08], [1.02, 6.0, 10.25]]}, "notes_on_the_results": {"doubts": ["For Zn in place of Al, with one Al vacancy, at the boundary: its lowest form has an atom on another element's site, and might come apart. Such forms weren't sought systematically, so other cells may have one that was missed. In r²SCAN, at the relaxations' settings, it lies 0.20 eV under the lowest relaxed form with none, from which its barriers would be that much lower. The relaxed hops of its routes don't pass that form, so its barriers assume equilibrium between the forms, and leaving it may take more."]}, "run_times": ["search for forms and paths on the learned potential PET-MAD (137 atoms): 3,109 s on 16 vCPUs (Intel Xeon).", "r²SCAN relaxations of forms, paths and saddles in the DFT code, 22 runs (137 atoms): 12 to 119 s each on one H100.", "force constants on the learned potential PET-MAD, from which DFT's optimiser starts, 18 runs (137 atoms): 30 to 234 s each on 8 vCPUs (AMD EPYC, Intel Xeon).", "search for forms and paths on the learned potential PET-MAD, 13 runs (95 to 137 atoms): 2 to 644 s each on 8 vCPUs (AMD EPYC, Intel Xeon).", "r²SCAN single point, with a search for lower electronic states, in the DFT code, 14 runs (137 atoms): 28 to 39 s each on one H100.", "PBEsol stresses of the perfect crystal, for its lattice, in the DFT code (6 atoms): 51 s on 16 vCPUs (AMD EPYC).", "PBEsol single point, with a search for lower electronic states, in the DFT code, 6 runs (137 atoms): 15 to 19 s each on one H100.", "RPBE stresses of the perfect crystal, for its lattice, in the DFT code (6 atoms): 49 s on 16 vCPUs (AMD EPYC).", "RPBE single point, with a search for lower electronic states, in the DFT code, 7 runs (137 to 138 atoms): 16 to 22 s each on one H100.", "r²SCAN single point, with a search for lower electronic states, in the DFT code (138 atoms): 25 s on one H200.", "PBEsol single point, with a search for lower electronic states, in the DFT code (138 atoms): 15 s on one H200.", "r²SCAN relaxations of forms, paths and saddles in the DFT code, 13 runs (95 atoms): 123 to 367 s each on 8 vCPUs (AMD EPYC 9755).", "r²SCAN single point, with a search for lower electronic states, in the DFT code, 8 runs (95 to 96 atoms): 247 to 498 s each on 8 vCPUs (AMD EPYC, AMD EPYC 9755).", "PBEsol single point, with a search for lower electronic states, in the DFT code, 4 runs (95 to 96 atoms): 120 to 206 s each on 8 vCPUs (AMD EPYC, AMD EPYC 9755).", "RPBE single point, with a search for lower electronic states, in the DFT code, 4 runs (95 to 96 atoms): 129 to 228 s each on 8 vCPUs (AMD EPYC, AMD EPYC 9755)."]}